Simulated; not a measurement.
{"formula": "Y2Zr4Ga3N3", "space_group": "C2/c", "property": "orbital make-up of the electronic states", "method": {"name": "r²SCAN, with Löwdin's projections of the states", "program": "our DFT code", "known_error": "In our tests on 61 crystals, our DFT code and VASP agreed within 0.05 eV on a centre and 1 point on a share nine times in ten, but another choice of orbitals often changes a share by 10 to 60% of itself, and typically moves a centre by 0.1 eV, or by 0.3 for an early metal's d and 0.7 for a metal's p."}, "notes": ["Our DFT code projects the states on free atoms' orbitals, made orthogonal by Löwdin's method, and our own script averages over energy, so counts and shares are approximate.", "A shell's centre is the mean energy of the middle 80% of its filled states, over all its element's atoms, and its marks are the means around their 10% and 90% points. Its count includes its share of the bonds, so a formally empty shell has one too.", "What a shell has below the lowest energy that is counted, as in the 2s bands of N, O and F, is left out, so its count can be short.", "Energies are from the Fermi level, and states are counted down to −12 eV, or −17 for Ga 4s. A shell may have gaps between its marks, so its centre is a mean and needn't be a level. Weight in a distant band can pull a mark far out, and the centre too.", "Densities of states are of both spins, and are converged to about 5%, except beside narrow peaks and in dips. Those at the Fermi level are averaged over about 0.1 eV, so beside a steep edge they take in its tail.", "The rest of the states lies in shells that aren't named, such as most elements' outer s, or in no orbital, as between the atoms. Most metals' empty p shells aren't projected on, so their neighbours' counts and shares take in part of that weight.", "The d shell of Y is wide enough to take in part of the neighbours' states, so its weight in the filled states and at the Fermi level can be too high."], "structure": {"cell": {"a": 9.999, "b": 5.768, "c": 14.533, "beta": 103.4}, "sites": [["Y", "8f", 0.045, 0.0814, 0.8931], ["Zr", "8f", 0.1107, 0.4104, 0.0832], ["Zr", "8f", 0.2253, 0.4192, 0.4168], ["Ga", "4e", 0, 0.4542, 0.25], ["Ga", "8f", 0.2315, 0.147, 0.2508], ["N", "4c", 0.25, 0.25, 0], ["N", "8f", 0.0838, 0.2509, 0.4999]], "relaxed_in": "r²SCAN", "starting_structure": "a calculated one from the Open Quantum Materials Database"}, "values": {"filled_shells": {"Y 4d": {"electrons_per_atom": 1.8, "centre_eV": -2.75, "lower_mark_eV": -5.8, "upper_mark_eV": -0.5}, "Zr 4d": {"electrons_per_atom": 2.7, "centre_eV": -2.89, "lower_mark_eV": -5.6, "upper_mark_eV": -0.6}, "Ga 4s": {"electrons_per_atom": 1.1, "centre_eV": -6.51, "lower_mark_eV": -8.8, "upper_mark_eV": -3.5}, "Ga 4p": {"electrons_per_atom": 2.3, "centre_eV": -2.6, "lower_mark_eV": -6.7, "upper_mark_eV": -1.0}, "N 2p": {"electrons_per_atom": 4.0, "centre_eV": -4.89, "lower_mark_eV": -5.7, "upper_mark_eV": -3.9}}, "states_at_the_fermi_level_per_eV_per_atom": 0.36, "mean_states_per_eV_per_atom_in_ranges_from_the_fermi_level": {"−1.5 to 0 eV": 0.39, "−0.3 to 0 eV": 0.3, "0 to 0.3 eV": 0.47, "0 to 1.5 eV": 0.46}, "shares_at_the_fermi_level_percent": {"Zr 4d": 49, "Y 4d": 22, "Ga 4p": 15, "N 2p": 5, "Ga 4s": 4, "the rest": 5}, "states_at_the_fermi_level_per_eV_per_atom_of_its_element": {"Y 4d": 0.46, "Zr 4d": 0.53, "Ga 4s": 0.052, "Ga 4p": 0.21, "N 2p": 0.073}}, "ground_state": {"method": "r²SCAN", "program": "our DFT code", "energy_above_hull_meV_per_atom": 54, "magnetic_order": "none"}, "notes_on_the_results": {"notes": ["Within 1.5 eV of the Fermi level the density of states, per eV and atom and averaged over about 0.1 eV, is highest (0.91) at the lower end of that range. Within 1.5 eV of the Fermi level it is lowest (0.27) at −0.25 eV."]}, "run_times": {"this_property": ["Our DFT code, r²SCAN single point with density of states (24 atoms, 7×7×7 k-mesh, 14×14×14 k-mesh for the density of states): 4.1 min on 16 vCPUs (AMD EPYC)."]}}